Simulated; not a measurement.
{"formula": "GaAl3N4", "space_group": "Pm", "property": "point defect", "of": {"defect": "Mg on Ga's site"}, "method": {"name": "r²SCAN supercell at one k-point, searched from several starting structures in PBEsol, relaxed in VASP, given its energies by single points in our DFT code, corrected for its size, and set against HSE06's band edges", "program": "VASP 6.6.1 for the supercells' structures, with our DFT code for their energies, our DFT code for the band edges and the permittivity, and pydefect 0.10.1 for the correction", "known_error": "Twenty-four acceptors' levels were 0.26 eV from measured ones on average, and mostly too deep, and localised holes were up to 0.8 eV too deep; formation energies were 0.5 eV off for Schottky and Frenkel pairs, nearly all in halides, and a like calculation of neutral oxygen vacancies was 0.8 eV off. All those tests but the oxygen vacancies' had VASP's energies for the supercells, and not our DFT code's. The cells weren't relaxed again in our DFT code, which would usually change the energies only slightly."}, "notes": ["Charges from +1 to −1 were calculated, in a supercell of 64 atoms whose images lie 9.7 Å apart. There, at one mean-value k-point, away from Γ, VASP relaxed seven defect structures with PBEsol, and then, with r²SCAN, the best at each charge that the defect held. A relaxation stops, often at its first step in the second functional, once it is predicted to gain under 4 meV more in the first or 8 meV in the second, and that gain is counted. One that runs out of steps may have up to 50 meV left. The size correction (after Kumagai and Oba) uses a static permittivity of 8.1 to 9.4 by axis.", "The remaining notes are on the crystal's structure and ground state.", "The gap in r²SCAN is typically 20 to 30% too narrow, by our tests."], "caution": "Some of these results are doubtful; see the notes after them.", "values": {"host_band_gap_eV": 4.93, "stable_charges": [0, -1], "further_charges_may_be_stable": true, "transition_levels": [{"charges": "0/-1", "above_valence_band_eV": 0.99, "below_conduction_band_eV": 3.94}], "formation_energy_with_fermi_level_at_valence_band_top_eV": {"0": 2.13, "-1": 3.13}, "formation_energy_with_fermi_level_in_mid_gap_eV": 0.66, "growth_for_these_energies": {"favours_the_defect": "most", "chemical_potentials_from_elements_at_0_K_eV": {"Mg": -0.85, "Ga": -0.28}, "in_equilibrium_with": ["N₂ gas at 1000 K and 1 bar", "solid AlN from the Materials Project", "solid Mg₃N₂ from the Materials Project"]}, "unpaired_electrons": {"0": 1, "-1": 0}}, "structure": {"cell": {"a": 5.038, "b": 3.125, "c": 5.411, "beta": 90.04}, "sites": [["Ga", "1a", 0, 0, 0], ["Al", "1a", 0.4985, 0, 0.3346], ["Al", "1b", 0.4988, 0.5, 0.8313], ["Al", "1b", 0.9992, 0.5, 0.4989], ["N", "1a", 0.3888, 0, 0.9999], ["N", "1a", 0.8761, 0, 0.3403], ["N", "1b", 0.3768, 0.5, 0.4991], ["N", "1b", 0.8741, 0.5, 0.8255]], "relaxed_in": "r²SCAN", "starting_structure": "a calculated one from the Materials Project"}, "ground_state": {"method": "r²SCAN", "program": "our DFT code", "energy_above_hull_meV_per_atom": 4, "magnetic_order": "none"}, "notes_on_the_results": {"notes": ["Aligned by the mean electrostatic potential, HSE06's valence-band top lies 0.64 eV below r²SCAN's, and its conduction-band bottom 0.13 eV above r²SCAN's, whose gap is 4.16 eV with the supercell's settings. Unless it is said below, a deep level stays put while those edges move, so its depth changes by that edge's shift.", "The formation energies and levels are from single points in our DFT code with r²SCAN, at the same k-point, on the structures that VASP relaxed: the perfect cell's and the defect's at charges of +1, 0 and −1, and also as the trapped hole distorts it. The elements' energies are our DFT code's too, as the chemical potentials are. The structures, the spins, the orbitals that decide which states count and the relaxation that follows a capture are VASP's. So are r²SCAN's own gap and band edges above.", "At the level (0/−1) the hole is localised on a single N (one with 2 Al, 1 Ga and 1 Mg neighbours), though it is at the point of spreading. Its energy is taken from the orbital that it empties, in the distorted cell with that orbital filled, since r²SCAN would spread it out, and moves with the valence-band top from r²SCAN to HSE06. In our tests holes that spread this far over their neighbours came out 0.2 to 0.3 eV too deep in a cell of the usual size. It isn't known whether the defect can turn positive, since no starting structure put a second hole into the first one's distortion.", "At a charge of −1, it has 4 N at 2.01 to 2.05 Å, where Ga had 4 N at 1.93 to 1.96 Å. At a charge of 0 the defect has the localised hole. 45% of its orbital is on one N, with 21% in all on two more N nearby. The first N's 2 bonds to Al, of 1.84 Å, lengthen by 0.05 Å, its bond to Ga, of 1.90 Å, lengthens by 0.05 Å, and its bond to Mg, of 2.01 Å, lengthens by 0.10 Å.", "These energies put the crystal 4 meV per atom above its competing phases of other formulas, which is within the functional's error, so it is taken as level with them, which narrows the chemical potentials' range or fixes them.", "The following capture's numbers are only for information, and aren't settled, since the carrier is loosely trapped, and in GaN such a one's emission came out 0.8 eV too low. At a charge of 0 the defect can capture an electron from the conduction-band bottom, which frees 3.94 eV. The atoms then move, by 0.9 amu^½ Å in mass-weighted distance, and give 0.48 eV to phonons, so the emission peaks at 3.46 eV. Of that relaxation, 0.19 eV is the correction for the cell's size, mostly for the ions' polarisation beyond it. The motion and its forces are only those within the cell. By the forces that set off that motion, the phonons' mean energy is 70 meV, and so the Huang–Rhys factor is 6.7. That makes the band 0.43 eV wide at half its height in the cold, and 0.46 eV at 300 K. The two states' parabolas cross 6.3 eV up, which is the classical barrier to capture without light. Any error in HSE06's gap passes into these energies.", "With the Fermi level at the valence-band top, the formation energy is 3.67 eV at a charge of +1. By these runs that charge is never stable, and in a larger cell the defect may not keep it.", "N₂ is taken as no richer than at 1000 K and 1 bar, and all else is at 0 K. With the Fermi level less than 1.80 eV below the conduction-band bottom its energy is below zero, so it would form until it had pushed the Fermi level back.", "Only the nearest neighbours are listed, so longer bonds may be left out. HSE06 often makes so wide a gap too narrow, by a few tenths of an eV or, in the widest, by over 2 eV, so levels may lie further from one edge or both than is given, and one just inside the true gap may be missed. The edges' error also passes into the formation energies of charged states, and of those with a shallow or localised carrier.", "Another form of this crystal is 3 meV per atom lower, so this one may be unstable to a distortion that this supercell can't hold."]}, "run_times": {"this_property": ["Our DFT code, r²SCAN single point, 6 runs: from 5 s (8 atoms, 108 k-points) to 32 s (64 atoms, 1 k-point, spin-polarised) on 4 vCPUs, summing to 1.8 min.", "Our DFT code, HSE06 single point with band energies (8 atoms, 72 k-points, bands at 2 k-points): 32 s on 16 vCPUs (Intel Xeon).", "Our DFT code, r²SCAN single point with band energies, 2 runs (8 atoms, 216 k-points): 9 s (bands at 4 k-points) and 10 s (bands at 18 k-points) on 4 vCPUs (Intel Xeon).", "Our DFT code, r²SCAN DFPT Γ-point phonons, permittivity and Born charges with their ground state (8 atoms, 108 k-points, further k-points of its own for the field's response): 11 s on 16 vCPUs (Intel Xeon).", "pydefect, finite-size charge corrections, 10 runs: 2 s each on 4 vCPUs (Intel Xeon), summing to 20 s.", "Its runs, timed or not, include those on the perfect crystal, and any on an element, but not those behind its hull of competing phases."]}}